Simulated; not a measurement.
{"formula": "Er2Pt", "space_group": "Pnma", "property": "optical response and colour of a metal", "method": {"name": "r²SCAN", "program": "our DFT code", "known_error": "In our tests on 21 metals, its reflectance near 633 nm missed the measured one by 4 percentage points in the median, but by 19 to 28 in copper, TiN and AuAl₂, and in an earlier test by 38 in VN."}, "notes": ["The spectrum is that of independent particles, without local fields or spin–orbit coupling. The free electrons' damping isn't calculated, but taken as 0.1 eV. The transitions between bands are smeared by 0.1 eV, and their lifetimes, which would smooth peaks and dips, are left out.", "A reflectance is a flat surface's at normal incidence, and the colour is that of its mirror reflection in daylight. They and ε are means over polarisations. The film is free-standing and has that mean ε, and the sunlight is AM1.5G. The sphere is far smaller than the wavelength, and a value for a range is a mean over photon energy.", "The 4f electrons of Er are held in the core, so every transition from or to them is missing.", "The lowest plasmon is taken as the first energy at which ε₁ rises through zero with an ε₂ under 2, or under 5 if that zero is sharp. The strongest peak of energy loss can lie far higher. Over 8 eV ε₁ often grazes zero, so the plasmon can be many eV wide, and another zero could have counted. Its energy hasn't been tested against measurement.", "The remaining notes are on the crystal's structure and ground state.", "Er is calculated as trivalent, with its 4f electrons held in the core, so their moment and levels are left out. Its PAW file is pslibrary's, regenerated with an added f projector that was set by agreement with VASP.", "The ground state's values with spin–orbit coupling are our DFT code's without it, plus the changes that VASP finds in r²SCAN, since our DFT code can't add it with our PAW files that hold 4f electrons in the core."], "structure": {"cell": {"a": 7.03, "b": 4.72, "c": 8.655}, "sites": [["Er", "4c", 0.009, 0.25, 0.1672], ["Er", "4c", 0.1437, 0.25, 0.581], ["Pt", "4c", 0.2412, 0.25, 0.9076]], "relaxed_in": "r²SCAN", "starting_structure": "a measured one from the Crystallography Open Database"}, "values": {"unscreened_plasma_energy_of_free_electrons_eV": 2.64, "least_unscreened_plasma_energy_over_polarisations_eV": 1.87, "polarisation_of_plasmon_and_onset": "along b", "lowest_plasmon_eV": 13.63, "interband_onset_eV": null, "reflectance_percent": {"450 nm": 46, "550 nm": 52, "633 nm": 50, "650 nm": 50}, "permittivity_at_633_nm": {"ε1": 2.9, "ε2": 18}, "interband_ε2": {"0.5 eV": 73, "0.75 eV": 39, "1 eV": 21, "1.25 eV": 15, "1.5 eV": 13, "2 eV": 18, "3 eV": 8.1, "5 eV": 8.8}, "colour_CIELAB": {"L*": 77, "a*": -4, "b*": 6, "C*": 7}, "sunlight_absorbed_by_an_opaque_piece_percent": 48, "daylight_through_a_10_nm_film_percent": 27, "width_of_hyperbolic_range_eV": 0.0, "absorption_of_a_small_sphere_in_water_um2_per_um3": {"400 to 700 nm": 21, "700 to 1350 nm": 7.7}, "mean_interband_ε2_from_800_to_2500_nm": 28}, "ground_state": {"method": "r²SCAN", "program": "our DFT code", "energy_above_hull_meV_per_atom": 0, "magnetic_order_without_4f_moments": "none"}, "repeats": [{"of": "a metal's optical spectrum", "report": ["Where the record gives no value, any figure that this repeat has for it isn't a value either.", "Optical spectrum by independent particles, in VASP with r²SCAN, on the structure that r²SCAN relaxed in our DFT code, without local fields or spin–orbit coupling. It takes from our DFT code what the highest bands add to ε₁. The free electrons' damping isn't calculated, but taken as 0.1 eV. VASP smears the transitions by 0.25 eV, against 0.1 in our DFT code, so more of the lowest ones' absorption can show at 0.5 eV.", "The free electrons' plasma energy is 2.58 eV (2.0 along a, 3.3 along b and 2.3 along c). The plasmon is given for light polarised along b, where the crystal conducts best. That polarisation's ε₁ first rises through zero at 1.34 eV, but with an ε₂ of 13 that is too damped to count as a plasmon. The lowest zero that is sharp, or has little loss, is the plasmon at 13.64 eV.", "The transitions between bands give a mean ε₂ of 68 at 0.5 eV, 23 at 1 eV, 18 at 2 eV, 8.3 at 3 eV and 8.6 at 5 eV. Up to 8 eV, it has peaks of 9.4 at 3.9 eV and 9.5 at 5.3 eV. For light polarised along b, their ε₂ is already over 1 at 0.3 eV, the lowest energy that is looked at, so no onset is given. A clear window, in which it stays under 1 just above the plasmon, is looked for only where the plasmon lies under 5 eV.", "At 633 nm (1.96 eV) the mean ε is 3.2 + 18i, which carries no surface plasmon at this wavelength, so that the quality −ε₁/ε₂ counts as 0, and a flat surface reflects 49%, as a mean over polarisations. By axis it reflects 48% along a, 51% along b and 49% along c, a contrast of 2 points by the unrounded values.", "It reflects 44% at 450 nm, 51% at 550 nm and 49% at 650 nm. In daylight that is a lightness L* of 76, with a* = −3 (red is positive and green negative) and b* = 6 (yellow is positive and blue negative), for a chroma of 7.", "An opaque piece absorbs 48% of sunlight (AM1.5G), and a free film 10 nm thick, with its ε averaged over directions, would pass 28% of daylight.", "A sphere of it in water, far smaller than the wavelength, has a cross-section for absorption, in μm² for each μm³, of 20 from 400 to 700 nm and 7.3 from 700 to 1350 nm, as means over photon energy. It has no strong, clear peak between 0.5 and 5 eV, but rises to 45 by 5 eV. The sphere's plasmon needs ε₁ near −3.5 and a small ε₂.", "From 800 to 2500 nm the transitions between bands give a mean ε₂ of 29. Within that range their ε₂ is 68 at 0.5 eV, 40 at 0.75 eV, 23 at 1 eV, 16 at 1.25 eV and 15 at 1.5 eV.", "From 2.85 eV to 3.32 eV, ε₁ is negative for one polarisation and positive for another, and that is the widest of several such stretches. But to count as hyperbolic it has to be larger in size than ε₂ in both, and no such range is 0.05 eV wide. Within that stretch it comes nearest at 3.04 eV, where ε is −1.3 + 10i along a, 1.0 + 5.7i along b and 1.1 + 8.5i along c.", "These values are from the mean of the spectra on several k-meshes, whose plasma energies are 2.5, 2.6 and 2.6 eV.", "The f projector that our DFT code uses for Er was set by agreement with VASP, so the two codes aren't wholly independent here."]}], "notes_on_the_results": {"notes": ["The free electrons' plasma energy is 2.64 eV (1.9 along a, 3.2 along b and 2.6 along c). The plasmon is given for light polarised along b, where the crystal conducts best. That polarisation's ε₁ first rises through zero at 1.34 eV, but with an ε₂ of 12 that is too damped to count as a plasmon. The lowest zero that is sharp, or has little loss, is the plasmon at 13.63 eV.", "Up to 8 eV, the mean ε₂ of the transitions between bands has local peaks of 18 at 1.9 eV, 9.6 at 3.9 eV and 9.9 at 5.3 eV. For light polarised along b, the ε₂ of the transitions between bands is already over 1 at 0.3 eV, the lowest energy that is looked at, so no onset is given. A clear window, in which it stays under 1 just above the plasmon, is looked for only where the plasmon lies under 5 eV.", "At 633 nm, by axis, ε is 5.8 + 19i along a, −1.4 + 18i along b and 4.3 + 19i along c. Depending on the polarisation, it reflects 48% along a, 54% along b and 49% along c, a contrast of 5 points by the unrounded values.", "Between 0.5 and 5 eV, a small sphere of it in water absorbs with its most prominent peak at 3.16 eV, where its cross-section for each volume is 34 μm² per μm³ and ε is −1.9 + 8.3i for the polarisation that absorbs most. By 5 eV that cross-section has risen further, to 44. The sphere's plasmon needs ε₁ near −3.5 and a small ε₂.", "From 2.87 eV to 3.30 eV, ε₁ is negative for one polarisation and positive for another, and that is the widest of several such stretches. But to count as hyperbolic it has to be larger in size than ε₂ in both, and no such range is 0.05 eV wide. Within that stretch it comes nearest at 3.12 eV, where ε is −2.2 + 9.0i along a, 1.5 + 5.1i along b and 1.1 + 7.5i along c."]}, "run_times": {"this_property": ["Our DFT code, r²SCAN single point with independent-particle optics (12 atoms, 210 k-points, 140 empty bands): 49 min on 4 vCPUs (AMD EPYC)."]}}